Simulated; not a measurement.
{"formula": "La2MgTiO6", "space_group": "P2_1/c", "property": "the electronic and static permittivities, Born charges and optical vibrations at Γ", "method": {"name": "the dielectric response, starting from the crystal as relaxed in HSEsol", "program": "our DFT code", "run_in": "HSEsol", "by_quantity": ["birefringence: HSEsol, of the electrons alone, at long wavelengths; in size", "refractive index: HSEsol, of the electrons alone, at long wavelengths"], "in_general": "Perturbation theory gives the electronic permittivity and, except in most magnets, the Born charges. Where it can't take the ground state's functional, another stands in. Harmonic vibrations give the ions' part. Against measurements, r²SCAN's electronic permittivity was typically 5% off (HSE06's 2%), at worst 31% high or 66% low, and the top frequency 3%. Across 120 crystals, r²SCAN's static permittivity was typically 4% off below 20, and 21% above. Our DFT code gives the electrons' response and force constants. A repeat uses VASP. Our own scripts take slopes where runs give only forces or Berry phases, impose symmetry and sum rules, find the modes, and apply Gonze and Lee's formulas.", "caveats": ["Our DFT code calculated the response to a field and the vibrations at Γ by perturbation theory in HSEsol, for the relaxed crystal. The force constants come from a coarser k-mesh than usual, and are corrected by the change that r²SCAN shows between the two. The field's k-mesh was a little too coarse. So the response is corrected by two thirds of the change that r²SCAN shows from that mesh to a converged one, since HSE06's electronic permittivity changed by about that share in our tests."]}, "values": {"electronic_permittivity": 4.51, "static_permittivity": 28.4, "refractive_index": 2.124, "birefringence": 0.031, "lowest_optical_vibration_at_Γ_in_cm⁻¹": 90, "highest_vibration_at_Γ_without_the_longitudinal_shift_in_cm⁻¹": 740, "highest_vibration_at_Γ_with_the_longitudinal_shift_in_cm⁻¹": 740}, "structure": {"cell": {"a": 5.501, "b": 5.536, "c": 9.524, "beta": 125.2}, "sites": [["La", "4e", 0.2568, 0.0338, 0.7495], ["Mg", "2a", 0, 0, 0], ["Ti", "2d", 0.5, 0, 0.5], ["O", "4e", 0.1795, 0.0179, 0.2574], ["O", "4e", 0.2642, 0.7082, 0.0407], ["O", "4e", 0.3348, 0.2217, 0.0425]], "relaxed_in": "HSEsol", "starting_structure": "a measured one from the Crystallography Open Database"}, "notes_on_the_results": {"notes": ["Our DFT code calculated the response to a field and the vibrations at Γ by perturbation theory in HSEsol, for the relaxed crystal. The force constants come from a coarser k-mesh than usual, and are corrected by the change that r²SCAN shows between the two. The field's k-mesh was a little too coarse. So the response is corrected by two thirds of the change that r²SCAN shows from that mesh to a converged one, since HSE06's electronic permittivity changed by about that share in our tests. Uncorrected, its mean is 4.47.", "Electronic permittivity ε∞, with the ions held: 4.49 along b, and from 4.46 to 4.59 in the plane of a and c, with a mean of 4.51. Well below the gap and above the vibrations, the mean gives a refractive index of 2.124, and the birefringence is 0.031.", "Born charges in e, as means over directions: La +4.21, Mg +2.39, Ti +5.06, O1 −2.65 (principal values −3.36, −2.55 and −2.05), O2 −2.63 (principal values −3.27, −2.36 and −2.27), O3 −2.65 (principal values −3.44, −2.37 and −2.14).", "Static permittivity, with the ions free and the cell held: 29.4 along b, and from 26.9 to 28.8 in the plane of a and c, with a mean of 28.4. Of the 23.8 that the ions add to the mean, 5.45 comes from the vibration at 169 cm⁻¹ (kinetic energy 49% O, 35% La and 12% Ti), 4.87 from that at 168 cm⁻¹ (57% O and 30% La) and 4.62 from that at 179 cm⁻¹ (51% O, 32% La and 12% Ti). The lowest vibration that adds 0.1 or more is at 106 cm⁻¹ (89% La), and adds 0.21. The polar vibrations' mean frequency, weighted by what each adds and taken over inverse squares, is 198 cm⁻¹.", "Optical vibrations at Γ, without the longitudinal shift, run from 90 to 740 cm⁻¹, and number 57. The lowest one's kinetic energy is 85% La and 15% O, and the highest one's 100% O. With the field that a long polar wave brings, the polar vibrations reach 710 cm⁻¹ at most, so the highest frequency is still the 740 of one that isn't polar."]}, "run_times": {"this_calculation": ["Our DFT code, HSEsol DFPT Γ-point phonons with their ground state (20 atoms, 18 k-points): 21 min on 16 vCPUs (AMD EPYC).", "Our DFT code, r²SCAN DFPT Γ-point phonons with their ground state, 2 runs (20 atoms): 2.5 min (18 k-points) and 4.6 min (36 k-points) on 16 vCPUs (AMD EPYC).", "Our DFT code, HSEsol single point (20 atoms, 12 k-points): 43 s on 16 vCPUs (AMD EPYC).", "Our DFT code, HSEsol DFPT permittivity and Born charges with their ground state (20 atoms, 12 k-points): 8.8 min on 16 vCPUs (Intel Xeon).", "Our DFT code, r²SCAN DFPT permittivity and Born charges with their ground state, 2 runs (20 atoms): 49 s (12 k-points) and 99 s (36 k-points, 144-point k-mesh for the field's response in a reduced basis) on 16 vCPUs.", "Together these used 11 vCPU-hours."]}}